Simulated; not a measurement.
{"title": "On Co(0001) with an adatom, one Co atom takes 2 Cl and then 1 TMEDA", "sort": "ligands on a metal's adatom", "process": "A model of a step in thermal atomic layer etching. Materials and reagents are varied systematically, so this pair needn't be a known or workable etch.", "surface": "Co(0001) with an adatom. The reacting atom is the added Co. It starts with 3 Co as neighbours.", "notation": "Each energy is that of its equation's right side less the left, so it's negative where energy is released. What isn't in square brackets is a gas. TMEDA is tetramethylethylenediamine.", "series": [{"series": "On metals with an adatom, a metal atom takes 2 Cl and then 1 TMEDA", "what_changes": "the surface", "here": "Co(0001) with an adatom"}, {"series": "On Co(0001) with an adatom, one Co atom takes 2 Cl and then 1 of a neutral base", "what_changes": "the ligand", "here": "TMEDA"}], "method": {"slab": "The slab was cut from the crystal at r²SCAN+rVV10's lattice, with 3 atomic layers, of which the lowest is held at the bulk's places. One further atom sits where the crystal would go on. For this record DFT relaxed all but the 25 held atoms of the slab's 76 (Co₇₆), in a periodic cell of 12.32 by 12.32 Å at 60° (1.31 nm²) that is 25 Å high.", "dft": "Plane-wave PAW DFT in our DFT code, with a cutoff of 570 eV (around which the plane waves fade out), a 3×3 mesh of k-points centred on Γ, Gaussian smearing of 0.1 eV and a dipole correction. Each gas is one molecule in a box, at the same cutoff. Structures were converged on r²SCAN+rVV10's own forces, to 0.03 eV/Å unless a doubt says otherwise, by our optimiser, in which a learned potential only chooses the next point. Each energy is then a single point with a search for lower electronic states, magnetic ones included. That search keeps the metal's magnetic order. The values on a finer k-mesh are single points on the same structures.", "search": "Each changed surface was searched with the potential PET-MAD-S 1.6, learned from r²SCAN without spin, with D3(BJ) added, in 144 relaxations from random starts, short hot dynamics and ligands placed anew. The lowest forms were then annealed and ranked again by a second learned potential, for further starts. Only forms in which every ligand is whole and bonded to the reacting atom, and no other metal atom has moved by over 1.6 Å, were counted. Each ligand also had to be no more than 0.3 Å further from the adatom than from the terrace. Molecules' shapes and spins were searched with the learned potential OrbMol-v2. DFT relaxed the lowest one or few of each, and its own lowest is given. A lower form may exist.", "crystal": "The bulk crystal is Co in the space group P6_3/mmc, relaxed in r²SCAN+rVV10, with a 22×22×12 mesh of k-points."}, "known_errors": ["This sort of step hasn't been checked against measurements on surfaces.", "A search with twice the effort and another seed led DFT to a form of one of the changed surfaces over 0.1 eV lower in 11 of 46 repeated cases (by up to 1.33 eV). Those repeats were made without any deeper search. On halides, slabs with 1.5 to 2.1 times the atoms changed 12 cases' energies by 0.076 eV on average (2.1% of their mean size), and by at most 0.22. VASP, on the same structures and where it found the same total moments, changed 26 cases' energies by 0.035 eV on average (1.3% of their mean size), and by at most 0.18. A finer k-mesh changed 24 cases' energies by 0.007 eV on average (0.2% of their mean size), and by at most 0.08.", "Molecules and crystals passed our check of the changes between like cases, against measured or tabulated enthalpies, which include the vibrations that these energies lack. r²SCAN+rVV10's mean errors, with their shares of the enthalpies' mean size, were 0.17 eV (5%) for 19 sublimations of halides, 0.10 eV (9%) for 13 gaseous dimers and adducts, 0.31 eV (33%) for 9 gas reactions that each exchange two to four F for Cl (half of it from InF₃ alone) and 0.33 eV (35%) for 4 reactions that form gaseous acetylacetonates. In the first two groups its values mostly lie above the enthalpies. On r²SCAN+rVV10's structures the four shares were 4, 8, 50 and 52% in HSE06-D3(BJ); 11, 10, 39 and 46% in rev-vdW-DF2; 43, 42, 41 and 53% in RPBE; 4, 5, 35 and 24% in ωB97M-V.", "Energies are electronic ones, extrapolated to no smearing, with no zero-point, thermal or entropy terms and no spin–orbit coupling. They hold for this slab and coverage, and the slab's size wasn't varied for this case.", "These are differences between minima. No barrier was calculated, nor any decomposition of the ligands, and each gas is the one written molecule, though some would condense or form larger ones."], "doubts": ["Some of these results are doubtful; see the notes after them."], "values": [{"quantity": "energy to take up the last ligand", "definition": "[the surface with 2 Cl on its Co atom] + TMEDA → [the surface with 2 Cl and 1 TMEDA on its Co atom]", "eV": {"r²SCAN+rVV10": -2.54, "rev-vdW-DF2": -1.97, "RPBE": -0.37, "r²SCAN+rVV10 on a finer k-mesh": -2.52}}, {"quantity": "energy for the atom to leave with its ligands", "definition": "[the surface with 2 Cl and 1 TMEDA on its Co atom] → [the surface without its Co atom] + CoCl₂(TMEDA)", "eV": {"r²SCAN+rVV10": 3.51, "rev-vdW-DF2": 3.04, "RPBE": 0.75, "r²SCAN+rVV10 on a finer k-mesh": 3.41}, "agreement": "The 2 methods with dispersion agree on the sign, and span 0.47 eV, or 13% of r²SCAN+rVV10's value. RPBE, without dispersion, has the same sign as r²SCAN+rVV10."}, {"quantity": "energy of the whole removal from this site", "definition": "[the starting surface] + 2 HCl + TMEDA → [the surface without its Co atom] + CoCl₂(TMEDA) + H₂", "eV": {"r²SCAN+rVV10": -2.32, "rev-vdW-DF2": -1.67, "RPBE": -1.35, "r²SCAN+rVV10 on a finer k-mesh": -2.34}, "agreement": "The 2 methods with dispersion agree on the sign, and span 0.65 eV, or 28% of r²SCAN+rVV10's value. RPBE, without dispersion, has the same sign as r²SCAN+rVV10."}, {"quantity": "energy of the whole removal from the bulk crystal", "definition": "[one Co atom's share of the bulk crystal] + 2 HCl + TMEDA → CoCl₂(TMEDA) + H₂", "eV": {"r²SCAN+rVV10": -1.47, "rev-vdW-DF2": -0.6, "RPBE": -0.5}, "agreement": "The 2 methods with dispersion agree on the sign, and span 0.87 eV, or 59% of r²SCAN+rVV10's value. RPBE, without dispersion, has the same sign as r²SCAN+rVV10."}], "notes": ["In the search for the surface with 2 Cl and 1 TMEDA on its Co atom, the learned potential met a form 0.89 eV below its own lowest, in which a ligand was no longer bonded to the reacting atom, and which DFT didn't calculate (DFT met a form 0.34 eV lower in which a ligand was no longer bonded to the reacting atom). That form was passed over, so the state may be metastable."], "states": {"about": "All of these are r²SCAN+rVV10's, unless a key names another method. An atom's number is its place in the cell, and a bonded neighbour is any atom within about 1.3 times the sum of the covalent radii. Atoms' moments are Hirshfeld's. Where a molecule has no bound empty level, its LUMO is a state of its box. A d band's centre is taken from 10 eV below the Fermi level to 5 eV above. The dipole is the whole cell's, and is positive where its positive end is on top. Numbers differ from state to state. Positions are those of the reacting atom, its ligands and their bonded neighbours, or of the atoms around a vacancy, with the vacuum along +z.", "each": [{"state": "the starting surface", "formula": "Co₇₆", "bonded_neighbours_Å": {"Co76": "Co69 2.24, Co68 2.25, Co64 2.25"}, "bonds_that_tie_it_to_the_surface_Å": {"Co76": [2.24, 2.25, 2.25]}, "bader_charges_e": {"Co76": 0.11}, "moments_muB": {"cell": 134.24, "Co76": 2.3}, "work_function_eV": 4.73, "d_band_centres_from_the_fermi_level_eV": {"Co76": -2.08}, "cell's_moment_by_method_muB": {"r²SCAN+rVV10": 134.2, "rev-vdW-DF2": 128.9, "RPBE": 128.9}, "dipole_e_Å": 0.25, "positions_Å": "Co64 9.86 4.18 9.93; Co68 8.59 6.41 9.95; Co69 11.16 6.42 9.93; Co76 9.89 5.67 11.62"}, {"state": "the surface with 2 Cl on its Co atom", "formula": "Co₇₆Cl₂", "other_starts_relaxed_by_dft_lie_higher_by_eV": [0.02, 0.03, 0.04, 0.08], "bonded_neighbours_Å": {"Co76": "Cl78 2.27, Cl77 2.28, Co64 2.28, Co69 2.35, Co65 2.63, Co68 2.63"}, "bonds_that_tie_it_to_the_surface_Å": {"Co76": [2.28, 2.35, 2.63, 2.63]}, "ligands'_bonds_to_metal_atoms_Å": ["Cl: Cl77–Co65 2.36, Cl77–Co70 2.52, Cl77–Co76 2.28", "Cl: Cl78–Co63 2.52, Cl78–Co68 2.40, Cl78–Co76 2.27"], "rise_from_its_starting_place_Å": 0.08, "bader_charges_e": {"Co76": 0.52, "Cl77": -0.58, "Cl78": -0.58, "sum over the ligands": -1.16}, "moments_muB": {"cell": 132.45, "Co76": 2.02, "Cl77": 0.07, "Cl78": 0.07}, "work_function_eV": 4.82, "d_band_centres_from_the_fermi_level_eV": {"Co76": -1.93}, "dipole_e_Å": 0.16}, {"state": "the surface with 2 Cl and 1 TMEDA on its Co atom", "formula": "Co₇₆C₆H₁₆N₂Cl₂", "other_starts_relaxed_by_dft_lie_higher_by_eV": [0.13], "bonded_neighbours_Å": {"Co76": "N83 2.17, N78 2.23, Co68 2.40, Co69 2.40, Co64 2.50"}, "bonds_that_tie_it_to_the_surface_Å": {"Co76": [2.4, 2.4, 2.5]}, "ligands'_bonds_to_metal_atoms_Å": ["Cl: Cl77–Co65 2.41, Cl77–Co69 2.50, Cl77–Co70 2.34, Cl77–Co76 2.68", "TMEDA: N78–Co76 2.23, N83–Co76 2.17", "Cl: Cl102–Co63 2.40, Cl102–Co67 2.34, Cl102–Co68 2.51, Cl102–Co76 2.69"], "rise_from_its_starting_place_Å": 0.34, "bader_charges_e": {"Co76": 0.64, "Cl77": -0.62, "N78": -1.04, "N83": -1.05, "Cl102": -0.62, "sum over the ligands": -1.13}, "moments_muB": {"cell": 133.03, "Co76": 2.16, "Cl77": 0.09, "N78": 0.02, "N83": 0.02, "Cl102": 0.09}, "work_function_eV": 3.22, "d_band_centres_from_the_fermi_level_eV": {"Co76": -1.64}, "cell's_moment_by_method_muB": {"r²SCAN+rVV10": 133.0, "rev-vdW-DF2": 128.9, "RPBE": 129.3}, "dipole_e_Å": 1.34, "positions_Å": "Co63 7.39 4.22 9.98; Co64 9.86 4.22 9.98; Co65 12.32 4.21 9.99; Co67 6.12 6.43 9.96; Co68 8.65 6.43 10.02; Co69 11.07 6.43 10.01; Co70 13.60 6.43 9.96; Co76 9.86 5.74 11.97; Cl77 12.53 5.66 11.89; N78 9.81 4.13 13.50; C79 11.11 3.47 13.73; C80 8.82 3.05 13.32; C81 9.43 4.91 14.70; C82 10.20 6.21 14.80; N83 9.89 7.10 13.66; C84 8.60 7.79 13.88; C85 10.92 8.15 13.56; H86 11.41 2.96 12.81; H87 11.88 4.19 13.98; H88 11.02 2.73 14.54; H89 7.84 3.46 13.10; H90 8.77 2.43 14.22; H91 9.13 2.42 12.48; H92 9.59 4.31 15.61; H93 8.36 5.11 14.63; H94 9.97 6.71 15.75; H95 11.27 6.02 14.79; H96 8.35 8.36 12.98; H97 7.80 7.07 14.06; H98 8.68 8.47 14.73; H99 10.68 8.81 12.73; H100 10.96 8.73 14.49; H101 11.90 7.70 13.38; Cl102 7.18 5.64 11.89"}, {"state": "TMEDA", "formula": "C₆H₁₆N₂", "bader_charges_e": {"N6": -1.03}}, {"state": "the surface without its Co atom", "formula": "Co₇₅", "moments_muB": {"cell": 129.37}, "work_function_eV": 5.03, "dipole_e_Å": -0.01}, {"state": "CoCl₂(TMEDA)", "formula": "CoC₆H₁₆N₂Cl₂", "other_starts_relaxed_by_dft_lie_higher_by_eV": [0.76], "bonded_neighbours_Å": {"Co1": "N4 2.11, N9 2.11, Cl2 2.18, Cl3 2.18"}, "bader_charges_e": {"Co1": 1.15, "Cl2": -0.69, "Cl3": -0.69, "N4": -1.06, "N9": -1.06}, "moments_muB": {"molecule": 3.0, "Co1": 2.56, "Cl2": 0.13, "Cl3": 0.13}, "homo_lumo_gap_eV": {"r²SCAN+rVV10": 1.78}, "positions_Å": "Co1 9.33 9.67 9.82; Cl2 8.20 9.31 11.65; Cl3 10.25 11.53 9.15; N4 8.26 8.85 8.19; C5 7.05 8.15 8.65; C6 7.88 9.87 7.20; C7 9.24 7.90 7.61; C8 9.99 7.16 8.70; N9 10.71 8.10 9.59; C10 11.95 8.57 8.95; C11 11.04 7.45 10.87; H12 6.55 7.66 7.80; H13 7.30 7.40 9.40; H14 6.38 8.86 9.12; H15 8.77 10.43 6.91; H16 7.18 10.56 7.66; H17 7.42 9.40 6.32; H18 9.93 8.48 7.00; H19 8.73 7.19 6.95; H20 10.69 6.44 8.25; H21 9.29 6.59 9.32; H22 12.43 9.30 9.61; H23 12.64 7.73 8.77; H24 11.73 9.08 8.02; H25 11.68 6.57 10.70; H26 11.56 8.16 11.50; H27 10.12 7.15 11.37"}, {"state": "HCl", "formula": "HCl", "bonded_neighbours_Å": {"H1": "Cl2 1.28"}, "bader_charges_e": {"H1": 0.29, "Cl2": -0.29}}, {"state": "H₂", "formula": "H₂", "bonded_neighbours_Å": {"H1": "H2 0.74"}, "bader_charges_e": {"H1": 0.0, "H2": 0.0}}]}, "notes_on_the_results": {"doubts": ["In the surface with 2 Cl and 1 TMEDA on its Co atom a ligand lies over 0.3 Å nearer to a terrace atom than to the adatom. No form that DFT relaxed kept to that limit, so it was waived."]}, "run_times": ["r²SCAN+rVV10 relaxation in our DFT code, with the learned potential PET-OMat choosing the steps, 10 runs (75 to 102 atoms): 957 to 8,653 s each on 32 vCPUs (AMD EPYC, Intel Xeon).", "r²SCAN+rVV10 single point in our DFT code, with a search for lower electronic states, 11 runs (75 to 102 atoms): 487 to 2,042 s each on 32 vCPUs (AMD EPYC, Intel Xeon).", "rev-vdW-DF2 single point in our DFT code, with a search for lower electronic states, 4 runs (75 to 102 atoms): 205 to 402 s each on 32 vCPUs (AMD EPYC, Intel Xeon).", "RPBE single point in our DFT code, with a search for lower electronic states, 4 runs (75 to 102 atoms): 283 to 537 s each on 32 vCPUs (Intel Xeon).", "r²SCAN+rVV10 single point in our DFT code, with a search for lower electronic states, 3 runs (76 to 102 atoms): 1,426 to 1,992 s each on 60 vCPUs (AMD EPYC, Intel Xeon).", "search for low forms with the learned potential PET-MAD and D3(BJ), 4 runs (75 to 102 atoms): 700 to 1,216 s each on 16 vCPUs (AMD EPYC, Intel Xeon).", "anneals by molecular dynamics, and relaxations with a learned potential, and not DFT, 3 runs (75 to 102 atoms): 76 to 150 s each on one shared H100.", "search for a molecule's low forms with the learned potential OrbMol-v2, 4 runs (2 to 27 atoms): 9 to 127 s each on 8 vCPUs (AMD EPYC).", "r²SCAN+rVV10 relaxation of a molecule in our DFT code, with the learned potential OrbMol-v2 choosing the steps, 5 runs (2 to 27 atoms): 10 to 295 s each on 16 vCPUs (AMD EPYC).", "r²SCAN+rVV10 single point of a molecule in our DFT code, with a search for lower electronic states, 6 runs (2 to 24 atoms): 30 to 98 s each on 8 vCPUs (AMD EPYC).", "rev-vdW-DF2 single point of a molecule in our DFT code, with a search for lower electronic states, 3 runs (2 to 24 atoms): 16 to 32 s each on 8 vCPUs (AMD EPYC).", "RPBE single point of a molecule in our DFT code, with a search for lower electronic states, 3 runs (2 to 24 atoms): 8 to 18 s each on 8 vCPUs (AMD EPYC).", "a run of our DFT code that needed more memory (75 atoms): 1,526 s on 60 vCPUs (AMD EPYC).", "r²SCAN+rVV10 single point of a molecule in our DFT code, with a search for lower electronic states, 3 runs (27 atoms): 92 to 172 s each on 16 vCPUs (AMD EPYC).", "rev-vdW-DF2 single point of a molecule in our DFT code, with a search for lower electronic states (27 atoms): 38 s on 16 vCPUs (AMD EPYC).", "RPBE single point of a molecule in our DFT code, with a search for lower electronic states (27 atoms): 27 s on 16 vCPUs (AMD EPYC).", "r²SCAN+rVV10 single point of the bulk crystal in our DFT code, with a search for lower electronic states (2 atoms): 6 s on 16 vCPUs (AMD EPYC).", "rev-vdW-DF2 single point of the bulk crystal in our DFT code, with a search for lower electronic states (2 atoms): 6 s on 16 vCPUs (AMD EPYC).", "RPBE single point of the bulk crystal in our DFT code, with a search for lower electronic states (2 atoms): 4 s on 16 vCPUs (AMD EPYC)."]}